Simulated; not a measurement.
{"film": "MoSi2", "face": "tetragonal MoSi₂(112)", "precursor": "Mo(CO)6", "co_reactants": ["Si3H8"], "about": "A calculated cycle of thermal atomic layer deposition (ALD), in growth on one face of the film itself, so it says nothing of nucleation on another material. Its values are calculated, and use a measurement only where they say so. The precursor and the process may never have been tried, and volatility wasn't calculated. * marks an adsorbed species, (g) a gas and (s) a solid. Formulas show which atoms are joined, and no multiple bonds.", "caveat": "In rev-vdW-DF2's tests of this slab with Cl, CO and an adatom, a finer k-mesh than the energies' moved an energy of adsorption by up to 0.02 eV (1.8%), a wider cell (where the site was the same) by 0.03 eV (2.3%), and more held layers by 0.09 eV (7.4%), where the percentages are of those energies' mean size. Its outer atoms shift off their symmetric places, in patterns that lie within 0.02 eV a cell of one another. The film is taken to be this form of the crystal, though it may grow in another, or be amorphous.", "series": ["Thermal ALD on tetragonal MoSi₂(112) with Si3H8, in which the metal's precursor changes", "Thermal ALD on tetragonal MoSi₂(112) from Mo(CO)6, in which the co-reactant changes", "Thermal ALD from Mo(CO)6 and Si3H8, in which the film or its face changes"], "conditions": "Mo(CO)6 at 10 Pa for 2 s, then Si3H8 at 100 Pa for 10 s, each followed by 5 s in vacuum.", "method": {"slab": "The slab was cut from the crystal at rev-vdW-DF2's lattice (a = 3.215, c = 7.867 Å), and is 8.3 Å thick, with its lowest 57% of atoms held and Si outermost. In rev-vdW-DF2 it had the lowest surface energy of 19 endings of 9 low-index faces that aren't polar, each in its smallest cell, at chemical potentials midway between those of the film's equilibria with its two neighbouring solids.", "dft": "Plane-wave PAW DFT in our DFT code. Each adsorbed fragment and each step was calculated alone on a slab about 11 to 14 Å wide. Learned potentials proposed poses and paths, and rev-vdW-DF2 gave the structures and the adsorbates' harmonic vibrations. r²SCAN+rVV10, optB88-vdW and RPBE are single points on those. optB88-vdW is close kin to rev-vdW-DF2, so their agreement shows little. RPBE has no dispersion, and can leave a molecule unbound on those structures, which acts as a false barrier to its landing, so its kinetics means little for bulky precursors.", "network": "The steps were listed by rule: the loss of each ligand, the scissions of small fragments, chosen transfers of H and of ligands, and the ways to volatile products. A step outside that list may be faster. A metal complex or silane that any of our cycles doses is taken only in the pose in which it lands, even where a step makes it on the face. Some have a form that is lower by 0.2 to about 2 eV, so such a step can be far too slow. No step here joins C* to C2*, which can matter. ", "rates": "Harmonic transition-state theory, on the adsorbates' own modes less a saddle's lowest, with those under 50 cm⁻¹ raised to that, and ideal gases with their full entropy. There's no tunnelling, and equivalent paths count once. Diffusion and a molecule's landing in its adsorbed state are assumed to have no barrier. An atom joins or leaves a solid, with no barrier, as a bare adatom. On a flat face a lone one usually lies well above the solid, so the last ligand may leave more easily at a real step or island. A metal atom can also do so with one of the face's O, as at a kink, and in a further run with one halogen. Either can give etching, which may or may not be real. Where DFT's layers of a compound film's own elements, or of Al or Zn, gather into islands, atoms also pass straight between those and the solids, which can speed etching as well as growth, though a step's values are a lone adatom's. Other atoms first have to leave theirs.", "simulation": "Our own mean-field rate equations, with 15 sites a nm² and nothing fitted to measurements, ran from the clean face for up to 100 cycles. Residues can go on building up for thousands, so even a growth that isn't marked as still changing may later fall, or stop. By-products never return, one with a metal, Si or B but no C or H leaves no faster than its vapour pressure in that functional allows (where it isn't also a reactant, and the calculated solids and 100 Pa of O2 can make it up; RPBE's is often many powers of ten above the others', and can give false etching), and the face keeps its structure. In a cycle, residues stay on top and block the face, and a solid that their chemical potentials favour is only noted. The precursor was also run by itself, on the steps that all its cycles on this face share, and once more with its metal's carbides, nitrides, oxides and phosphides free to grow and one atomic layer of the film within reach. Any carbon of its own can also become graphite, with no barrier, in a third such run, and in no other. In those three its own O, and its N except on a nitride, are crowded as its other fragments are. No other solid has a surface of its own, so the model can miss the growth of an oxide that ends a real window. The cycles ended sooner only where they repeated exactly, or were very slow to integrate. Any others are marked as still changing if their deposit varied by over 5% plus 0.005 atoms a nm² in the last 30, unless they swing. A swing's mean can depend on the time steps. The metal and each calculated compound of the film's two elements can grow, with no barrier to nucleation or to mixing, though a bare metal atom reaches a compound only through its pure solid, and one atomic layer of the earlier film can react in each cycle, or in the whole of a reactant's run by itself. Many windows rest on that depth. Si or B that nothing takes up stays adsorbed, so its dose limits itself by assumption. Bare foreign adatoms that are under 1e-20 a site name no solid, unless the face also holds islands of them, or bare carbon chains.", "crowding": "A fragment's binding weakens as in DFT's layers of it, or of one with the same two or more atoms other than H, and steeply beyond the densest, which a small cell can make too sharp for a large ligand. Any other, and NH3, is raised by the layer's spreading pressure times its van der Waals footprint, and if it's volatile by at most its binding. Any attraction in DFT's layers is left out, unless single atoms gather into islands. A gas with a calculated vapour pressure counts as volatile above 1e-4 Pa, a sharp switch that can itself start or stop the growth. Only this cycle's own layers lend their curves, so another cycle on this face may crowd the same fragment differently. A molecule that may lie on top of the layer takes almost no room, so one that evaporates slowly can pile up past a layer. A metal complex's saddle is raised as its reactants are, and any other by the mean of its two sides. There are no hydrogen bonds between unlike species, so NH3 and H2O are hindered too much. In 5678 of our rev-vdW-DF2 calculations of a fragment or a saddle in a layer of another, made after this rule was chosen, the mean rise was 0.52 eV, and 0.80 eV by this rule, whose mean error was 0.50 eV (77% of the rises' mean size). 40% of those layers were of O, CO, Cl or F, and 75% on pure metals. A full layer can jam, since a step's products need their whole size in it, which can give a false lack of growth. Growth can be very sensitive to those sizes: making one residue 7% smaller cut one cycle's a hundredfold, and giving fragments that differ only in H their own sizes, in place of one, moved some onsets by over 200 K, in several functionals alike. The model also assumes that H crowds only H, that bare metal atoms crowd only each other, that a co-reactant's own O, N, halogen, Si, B, Al or Zn species crowd only each other (but for O beside a halide or oxide precursor), and that all the rest crowd each other. In DFT's layers those groups do crowd each other. The assumption stands in for a real layer's defects and for reactions on top of it, so the groups' amounts can add up to more than a real face holds. One further run has a single group."}, "checks_against_measurements": ["This model missed our pass mark against published processes (70% of each outcome right, and temperatures within 50 K, better than guessing their median and 75% in order). So did an earlier version, whose cases guided its changes. It ran at its own doses, on flat faces, and is fitted to no case, but wasn't built blind to any. Growth counted, self-limited or not, at any temperature that the paper tried, unless one foreign solid stayed favoured. The figures are rev-vdW-DF2's. Its new cases are too few for a pass. Of 6 processes that grew the metal, it grew it in 3, but all of those are just old cases with one more dose. In 6 that grew an oxide or a nitride, it grew no metal, but nothing else either. For 7 precursors, its temperatures of decomposition were a mean 219 K from the published ones (42% of the absolute temperature; +162 K with its sign), or 120 K (23%; +40 K) if their carbon can become graphite, against 85 K for guessing their median. Many of the published ones are only upper bounds, and one is disputed. On the old cases, which are no test of the changes, it grew the metal in 19 of the 24 that did (RPBE in 4, and rev-vdW-DF2 in 2 if every adsorbate crowds every other), and wrongly in 3 of the 11 that didn't. It was off by 78 K (16%; +58 K) in 18 lowest reported temperatures of growth, against 47 K for guessing, and by 267 K (50%; +255 K) in 8 of decomposition, or 126 K (24%; +37 K) with graphite, against 86 K. Temperatures outside 50 to 650 °C count as those ends, and without graphite 9 of the 15 precursors didn't decompose below 650 °C. Most of the processes that grew the metal burn the ligands of Ru, Rh or Ir, and none confirms the model's growth from a chloride, or of a silicide or an aluminide.", "Against the tabulated enthalpies of 26 whole reactions of 12 precursors (halides, carbonyls and RuO₄), for each molecule of precursor, the mean absolute error was 1.57 eV (47% of the mean size) in rev-vdW-DF2, 1.59 (47%) in r²SCAN+rVV10, 1.94 (57%) in optB88-vdW and 1.76 (52%) in RPBE. Every one was too far uphill in every method, so the methods' spread doesn't show this error. VASP repeated three of them in all but RPBE, and was a further 0.05 to 0.36 eV uphill (2% to 13% of the error). In rev-vdW-DF2, 93 differences between them of over 0.3 eV (5.1 on average) were 15% off, and 95% had the right sign. So rev-vdW-DF2 missed our pass mark (0.5 eV and 15%). For 3 that burn two precursors' ligands, the mean absolute error was 5.53 eV (8.9% of the mean size) in rev-vdW-DF2, 4.46 (7.1%) in r²SCAN+rVV10, 5.67 (9.1%) in optB88-vdW and 4.88 (7.8%) in RPBE. So rev-vdW-DF2 missed our pass mark (the same).", "Against 15 barriers of small molecules on Ru, Rh, Ir and NiAl, derived from measurements (three are those of functionals that match molecular beams, one of them RPBE), the mean absolute error was 0.41 eV (46% of the mean size) in rev-vdW-DF2, 0.50 (55%) in r²SCAN+rVV10, 0.35 (39%) in optB88-vdW and 0.16 (18%) in RPBE. On average rev-vdW-DF2 put the 7 from the gas 0.56 eV (77%) too low, the 5 splittings on the surface 0.29 eV (31%) too low and the 3 recombinations 0.28 eV (22%) too high. In rev-vdW-DF2, 29 differences between them of over 0.2 eV (0.87 on average) were 58% off, and 86% had the right sign. So rev-vdW-DF2 missed our pass mark (0.2 eV and 25%, with differences under 50% off and 85% right in sign). RPBE met it. Trends between faces are barely tested. No measured case had a halogen, a precursor or a large ligand, or was on Mo or a silicide.", "Against 9 binding energies of H, O and small molecules on Ru, Rh and Ir, derived from measurements, the mean absolute error was 0.33 eV (29% of the mean size) in rev-vdW-DF2, 0.49 (43%) in r²SCAN+rVV10, 0.33 (29%) in optB88-vdW and 0.29 (25%) in RPBE. In rev-vdW-DF2, all of them were too strong. RPBE's error is mostly that of NH₃ and two alkanes, which it binds too weakly or not at all. In rev-vdW-DF2, 7 differences between them of over 0.2 eV (0.61 on average) were 25% off, and 100% had the right sign. So rev-vdW-DF2 missed our pass mark (0.2 eV and 25%, with differences under 50% off and 85% right in sign). Trends between faces are barely tested. No measured case had a halogen, a precursor or a large ligand, or was on Mo or a compound."], "this_network": {"fragments": 49, "steps": {"with a saddle": 70, "with no saddle on their lowest proposed path": 1}, "layers": 14}, "how_steps_are_given": "Each functional's list is the reaction energy and the barrier (electronic, in eV), and log10 of the rate constant per second at 200, 300 and 400 °C. All are for the bare face, and count from reactants that lie apart, so crowding changes them. A rate is the constant times each reactant's coverage, and a landing's is for one site at its dose's pressure. The bonds and the prefactor are rev-vdW-DF2's, and the prefactor goes with the electronic barrier at 300 °C. The lists of fastest steps rank only scissions, chosen transfers and desorption, and not additions or most other reverse steps, which may be faster.", "cycle": {"simulation": "rev-vdW-DF2's at 400 °C", "outcome": "no growth of MoSi2", "route": "A closed route for one unit of film, which doesn't run at any useful rate. It's pieced together from the commonest steps in any of that simulation's cycles, with a preference for taking up a co-reactant and for ordinary by-products.", "net": {"reaction": "Mo(CO)6(g) + 2/3 Si3H8(g) → MoSi2(s) + 6 CO(g) + 8/3 H2(g)", "electronic energy, and free energy at 200, 300 and 400 °C with each gas at 1 bar, in eV": {"rev-vdW-DF2": [3.16, -1.52, -2.4, -3.28], "r²SCAN+rVV10": [3.29, -1.38, -2.27, -3.14], "optB88-vdW": [3.56, -1.12, -2.0, -2.88], "RPBE": [3.01, -1.66, -2.55, -3.42]}, "agreement": "The functionals agree on the sign at 300 °C, where they differ by up to 0.55 eV, or 24% of its mean size.", "by_other_methods": {"about": "Enthalpy at 298 K, partly from measurement. The gases and the solid's free atoms are in each method, in Gaussians, with rev-vdW-DF2's vibrations. The atoms condense by their elements' measured enthalpies of sublimation (CRC Handbook, 2000), and a compound forms from its elements in rev-vdW-DF2. It has no spin–orbit coupling, whose lowering of a heavy atom would put deposition further downhill. No rate or simulation uses it. Against the tabulated enthalpies of 12 reductions of gaseous halides and oxides by H₂, the mean absolute error was 0.46 eV (20% of the mean size) in ωB97M-V, 0.55 (23%) in ωB97M(2) and 0.35 (15%) in CCSD(T). So ωB97M-V missed our pass mark (0.5 eV and 15%). On the 26 reactions by which the slabs' methods were checked, the mean absolute error was 0.72 eV (21% of the mean size) in ωB97M-V, 0.85 (25%) in ωB97M(2) and 0.32 (9.4%) in CCSD(T). On the 3 that burn ligands, the mean absolute error was 1.68 eV (2.7% of the mean size) in ωB97M-V, 1.68 (2.7%) in ωB97M(2) and 0.32 (2.1%) in CCSD(T) (on the 1 that gave a value). No scored case had Rh or Ir.", "enthalpy_at_25_°C_eV": {"CCSD(T)": 0.41, "ωB97M-V": 0.23, "ωB97M(2)": 1.03}}}, "doses": [{"dose": "Mo(CO)6", "sum": "Mo(CO)6(g) + 2 Si* → MoSi2(s) + 6 CO(g)", "steps": [{"step": "Mo(CO)6(g) → Mo(CO)6*", "rev-vdW-DF2": [-0.54, 0.0, 3.7, 2.8, 2.3], "r²SCAN+rVV10": [-0.63, 0.0, 3.7, 3.6, 3.0], "optB88-vdW": [-0.64, 0.0, 3.7, 3.7, 3.0], "RPBE": [1.01, 1.01, -12.8, -10.8, -9.3]}, {"step": "Mo(CO)6* → Mo(CO)5* + CO*", "rev-vdW-DF2": [-0.49, 0.68, 5.1, 6.4, 7.3], "r²SCAN+rVV10": [-0.49, 0.76, 4.2, 5.6, 6.6], "optB88-vdW": [-0.44, 0.71, 4.8, 6.1, 7.0], "RPBE": [-0.6, 0.82, 3.6, 5.1, 6.2], "bonds_at_the_saddle": "Mo–C 3.10 Å", "log10_prefactor": 12.4}, {"step": "Mo(CO)5* → Mo(CO)4* + CO*", "rev-vdW-DF2": [-0.43, 0.38, 8.2, 8.8, 9.3], "r²SCAN+rVV10": [-0.39, 0.44, 7.5, 8.3, 8.8], "optB88-vdW": [-0.17, 0.47, 7.2, 8.0, 8.6], "RPBE": [0.12, 0.63, 5.5, 6.6, 7.4], "bonds_at_the_saddle": "Mo–C 2.65 Å", "log10_prefactor": 12.2}, {"step": "Mo(CO)4* → Mo(CO)3* + CO*", "rev-vdW-DF2": [-0.26, 3.1, 4.9, 6.3], "r²SCAN+rVV10": [-0.17, 1.06, 2.2, 4.2, 5.6], "optB88-vdW": [-0.29, 0.94, 3.5, 5.3, 6.5], "RPBE": [-0.5, 0.75, 5.5, 7.0, 8.0], "bonds_at_the_saddle": "Mo–C 2.63 Å", "log10_prefactor": 13.5}, {"step": "Mo(CO)3* → Mo(CO)2* + CO*", "rev-vdW-DF2": [0.52, 0.72, 5.3, 6.6, 7.5], "r²SCAN+rVV10": [0.61, 0.8, 4.5, 5.9, 6.9], "optB88-vdW": [0.5, 0.75, 5.0, 6.3, 7.3], "RPBE": [0.52, 0.84, 4.0, 5.5, 6.6], "bonds_at_the_saddle": "Mo–C 2.31 Å", "log10_prefactor": 12.9}, {"step": "Mo(CO)2* → Mo(CO)* + CO*", "rev-vdW-DF2": [1.2, 1.56, -3.9, -1.0, 1.0], "r²SCAN+rVV10": [1.31, 1.6, -4.3, -1.3, 0.8], "optB88-vdW": [1.2, 1.56, -3.8, -1.0, 1.1], "RPBE": [1.25, 1.51, -3.3, -0.5, 1.4], "bonds_at_the_saddle": "Mo–C 2.86 Å", "log10_prefactor": 12.8}, {"step": "Mo(CO)* → Mo* + CO*", "rev-vdW-DF2": [1.21, 1.21, -0.3, 1.9, 3.4], "r²SCAN+rVV10": [1.37, 1.37, -2.0, 0.7, 2.5], "optB88-vdW": [1.21, 1.21, -0.4, 1.7, 3.2], "RPBE": [1.33, 1.35, -2.2, 0.3, 2.0], "bonds_at_the_saddle": "Mo–C 2.63 Å", "log10_prefactor": 12.6}, {"step": "CO* → CO(g)", "times": "6", "rev-vdW-DF2": [0.76, 0.76, 8.5, 9.8, 10.6], "r²SCAN+rVV10": [0.72, 0.72, 9.0, 10.2, 11.0], "optB88-vdW": [0.73, 0.73, 8.8, 10.0, 10.8], "RPBE": [0.32, 0.32, 13.0, 13.1, 13.1], "log10_prefactor": 16.5}, {"step": "Mo* → Mo(s)", "reaction_energy_eV": {"rev-vdW-DF2": -0.7, "r²SCAN+rVV10": -0.64, "optB88-vdW": -0.71, "RPBE": -0.48}}, {"step": "1/2 Mo(s) + Si* → 1/2 MoSi2(s)", "times": "2", "reaction_energy_eV": {"rev-vdW-DF2": -0.72, "r²SCAN+rVV10": -0.85, "optB88-vdW": -0.66, "RPBE": -0.72}}]}, {"dose": "Si3H8", "sum": "2/3 Si3H8(g) → 8/3 H2(g) + 2 Si*", "steps": [{"step": "Si3H8(g) → Si3H8*", "times": "2/3", "rev-vdW-DF2": [-0.55, 0.0, 4.9, 4.9, 4.8], "r²SCAN+rVV10": [-0.53, 0.0, 4.9, 4.9, 4.8], "optB88-vdW": [-0.64, 0.0, 4.9, 4.9, 4.8], "RPBE": [0.28, 0.28, -2.0, -1.3, -0.7]}, {"step": "Si3H8* → SiH3SiH2SiH2* + H*", "times": "2/3", "rev-vdW-DF2": [-1.16, 0.3, 9.2, 9.6, 9.9], "r²SCAN+rVV10": [-1.33, 0.32, 9.0, 9.4, 9.8], "optB88-vdW": [-1.14, 0.39, 8.3, 8.8, 9.2], "RPBE": [-1.14, 0.46, 7.5, 8.2, 8.7], "bonds_at_the_saddle": "Si–H 1.66 Å", "log10_prefactor": 12.3}, {"step": "SiH3SiH2SiH2* → SiH3SiH2* + SiH2*", "times": "2/3", "rev-vdW-DF2": [-0.5, 0.61, 6.3, 7.4, 8.2], "r²SCAN+rVV10": [-0.6, 0.63, 6.1, 7.2, 8.0], "optB88-vdW": [-0.43, 0.67, 5.6, 6.8, 7.7], "RPBE": [-0.42, 0.72, 5.1, 6.5, 7.4], "bonds_at_the_saddle": "Si–Si 2.41 Å", "log10_prefactor": 12.8}, {"step": "SiH3SiH2* → SiH2* + SiH3*", "times": "2/3", "rev-vdW-DF2": [-0.49, 0.59, 6.3, 7.4, 8.2], "r²SCAN+rVV10": [-0.58, 0.6, 6.2, 7.3, 8.1], "optB88-vdW": [-0.42, 0.65, 5.6, 6.8, 7.7], "RPBE": [-0.38, 0.7, 5.2, 6.5, 7.4], "bonds_at_the_saddle": "Si–Si 2.40 Å", "log10_prefactor": 12.6}, {"step": "SiH3* → SiH2* + H*", "times": "2/3", "rev-vdW-DF2": [-0.35, 0.28, 8.9, 9.3, 9.6], "r²SCAN+rVV10": [-0.47, 0.24, 9.2, 9.6, 9.9], "optB88-vdW": [-0.28, 0.4, 7.5, 8.2, 8.7], "RPBE": [-0.2, 0.49, 6.6, 7.4, 8.0], "bonds_at_the_saddle": "Si–H 1.99 Å", "log10_prefactor": 11.7}, {"step": "SiH2* → SiH* + H*", "times": "2", "rev-vdW-DF2": [-0.22, 0.57, 6.9, 7.9, 8.6], "r²SCAN+rVV10": [-0.29, 0.65, 6.1, 7.3, 8.1], "optB88-vdW": [-0.13, 0.63, 6.4, 7.4, 8.2], "RPBE": [-0.25, 0.64, 6.2, 7.3, 8.1], "bonds_at_the_saddle": "Si–H 2.00 Å", "log10_prefactor": 13.0}, {"step": "SiH* → Si* + H*", "times": "2", "rev-vdW-DF2": [-0.4, 0.44, 8.8, 9.6, 10.1], "r²SCAN+rVV10": [-0.34, 0.53, 7.9, 8.8, 9.5], "optB88-vdW": [-0.42, 0.46, 8.6, 9.4, 10.0], "RPBE": [-0.44, 0.44, 8.8, 9.6, 10.1], "bonds_at_the_saddle": "Si–H 1.57 Å", "log10_prefactor": 13.4}, {"step": "2 H* → H2*", "times": "8/3", "rev-vdW-DF2": [0.98, 1.68, -3.9, -0.9, 1.2], "r²SCAN+rVV10": [1.19, 1.86, -5.8, -2.5, -0.1], "optB88-vdW": [1.0, 1.76, -4.7, -1.6, 0.6], "RPBE": [1.75, -4.6, -1.5, 0.7], "bonds_at_the_saddle": "H–H 0.95 Å", "log10_prefactor": 13.8}, {"step": "H2* → H2(g)", "times": "8/3", "rev-vdW-DF2": [0.06, 0.06, 11.5, 11.4, 11.4], "r²SCAN+rVV10": [0.06, 0.06, 11.5, 11.5, 11.4], "optB88-vdW": [0.08, 0.08, 11.3, 11.3, 11.2], "RPBE": [-0.02, 0.0, 12.3, 12.1, 12.0], "log10_prefactor": 12.0}]}]}, "competing_reactions": {"fastest_steps_of_each_reactant_and_ligand": {"Mo(CO)6*": [{"step": "Mo(CO)6* → Mo(CO)6(g)", "rev-vdW-DF2": [0.54, 0.54, 13.0, 13.1, 13.1], "r²SCAN+rVV10": [0.63, 0.63, 12.0, 13.1, 13.1], "optB88-vdW": [0.64, 0.64, 11.9, 13.0, 13.1], "RPBE": [-1.01, 0.0, 13.0, 13.1, 13.1], "log10_prefactor": 17.8}, {"step": "Mo(CO)6* → Mo(CO)5* + CO*", "values": "as above"}], "Si3H8*": [{"step": "Si3H8* → Si3H8(g)", "rev-vdW-DF2": [0.55, 0.55, 11.2, 12.0, 12.6], "r²SCAN+rVV10": [0.53, 0.53, 11.4, 12.2, 12.7], "optB88-vdW": [0.64, 0.64, 10.1, 11.2, 11.8], "RPBE": [-0.28, 0.0, 13.0, 13.1, 13.1], "log10_prefactor": 16.8}, {"step": "Si3H8* → SiH3SiH2SiH2* + H*", "values": "as above"}, {"step": "Si3H8* → SiH3SiHSiH3* + H*", "rev-vdW-DF2": [-1.22, 0.38, 8.6, 9.2, 9.6], "r²SCAN+rVV10": [-1.37, 0.33, 9.1, 9.6, 10.0], "optB88-vdW": [-1.2, 0.46, 7.7, 8.5, 9.0], "RPBE": [-1.22, 0.43, 8.1, 8.8, 9.3], "bonds_at_the_saddle": "Si–H 1.67 Å", "log10_prefactor": 12.6}], "CO*": [{"step": "CO* → CO(g)", "values": "as above"}, {"step": "CO* → C* + O*", "rev-vdW-DF2": [-0.61, 0.77, 4.2, 5.6, 6.5], "r²SCAN+rVV10": [-0.75, 0.64, 5.6, 6.7, 7.5], "optB88-vdW": [-0.7, 0.74, 4.6, 5.9, 6.8], "RPBE": [-0.28, 1.02, 1.6, 3.4, 4.6], "bonds_at_the_saddle": "C–O 1.83 Å", "log10_prefactor": 12.4}]}, "the_precursor_alone": {"about": "One dose and purge of the precursor on the clean face at 400 °C, in rev-vdW-DF2's simulation.", "gases_given_off_less_taken_up_per_nm2": {"CO(g)": 0.045, "Mo(CO)6(g)": -0.0076}, "left_on_each_nm2": {}, "one_of_its_routes": "3/7 MoSi2(s) + Mo(CO)6(g) → 2/7 Mo5Si3(s) + 6 CO(g)", "steps": [{"step": "Mo(CO)6(g) → Mo(CO)6*", "values": "as above"}, {"step": "Mo(CO)6* → Mo(CO)5* + CO*", "values": "as above"}, {"step": "Mo(CO)5* → Mo(CO)4* + CO*", "values": "as above"}, {"step": "Mo(CO)4* → Mo(CO)3* + CO*", "values": "as above"}, {"step": "Mo(CO)3* → Mo(CO)2* + CO*", "values": "as above"}, {"step": "Mo(CO)2* → Mo(CO)* + CO*", "values": "as above"}, {"step": "Mo(CO)* → Mo* + CO*", "values": "as above"}, {"step": "CO* → CO(g)", "times": "6", "values": "as above"}, {"step": "Mo* → Mo(s)", "values": "as above"}, {"step": "5/7 MoSi2(s) → 1/7 Mo5Si3(s) + Si*", "times": "2", "reaction_energy_eV": {"rev-vdW-DF2": 0.59, "r²SCAN+rVV10": 0.69, "optB88-vdW": 0.53, "RPBE": 0.58}}, {"step": "1/2 Mo(s) + Si* → 1/2 MoSi2(s)", "times": "2", "values": "as above"}]}, "by_thermodynamics": {"about": "Each reactant's most favourable overall reaction by itself or with the film, whatever its rate, among the calculated solids and this network's gases, by rev-vdW-DF2's free energy at 300 °C.", "Mo(CO)6": {"reaction": "8/3 MoSi2(s) + Mo(CO)6(g) → 3 SiO2(s) + 11/3 MoC(s) + 7/3 SiC(s)", "electronic energy, and free energy at 200, 300 and 400 °C with each gas at 1 bar, in eV": {"rev-vdW-DF2": [-16.04, -13.98, -13.54, -13.11], "r²SCAN+rVV10": [-17.69, -15.62, -15.19, -14.76], "optB88-vdW": [-17.06, -15.0, -14.56, -14.13], "RPBE": [-11.24, -9.18, -8.74, -8.31]}, "agreement": "The functionals agree on the sign at 300 °C, where they differ by up to 6.45 eV, or 50% of its mean size."}, "Si3H8": {"reaction": "Si3H8(g) → 3 Si(s) + 4 H2(g)", "electronic energy, and free energy at 200, 300 and 400 °C with each gas at 1 bar, in eV": {"rev-vdW-DF2": [-0.87, -2.29, -2.55, -2.82], "r²SCAN+rVV10": [-0.72, -2.15, -2.41, -2.68], "optB88-vdW": [-0.78, -2.2, -2.47, -2.74], "RPBE": [-0.21, -1.63, -1.89, -2.16]}, "agreement": "The functionals agree on the sign at 300 °C, where they differ by up to 0.66 eV, or 28% of its mean size."}}, "decomposition_in_the_gas": {"method": "Single points in Gaussian bases in our DFT code, on PBE0-D3(BJ) structures, for the single steps that a search with the learned potential OrbMol-v2 found likeliest. Saddles have transition-state theory's rates, and bonds that break without one a ceiling, from rejoining at every collision. The rates are for 10 Pa of the vapour in 100 Pa of N2, and are forward ones alone, so less is lost where the products rejoin. Surfaces, chains and routes of several steps aren't counted, and can be far faster. Against 5 measured rates of silanes' and aluminium alkyls' eliminations at high pressure, the rates were off by a mean factor of 18.1 in ωB97M-V, 19.8 in PBE0-D3(BJ) and 86.0 in r²SCAN-D4. As free-energy barriers, in ωB97M-V, 8 differences between them of over 0.2 eV (0.68 on average) were 29% off, and 100% had the right sign. So ωB97M-V missed our pass mark (tenfold, with differences under 50% off and 85% right in sign). No transition metal's rate was checked, nor the slowing at low pressure. These rates aren't in the simulation.", "Mo(CO)6": {"fastest_at_400_°C": "Mo(CO)6 → Mo(CO)5 + CO", "log10 of a ceiling on the calculated channels' forward rate per second at 200, 300 and 400 °C": {"ωB97M-V": [1.6, 4.4, 5.6], "PBE0-D3(BJ)": [0.0, 3.2, 5.1], "r²SCAN-D4": [0.0, 3.2, 5.1], "ωB97M(2)": [0.3, 3.5, 5.2], "CCSD(T)": [1.2, 4.1, 5.5]}}, "Si3H8": {"fastest_at_400_°C": "Si3H8 → SiH3SiH + SiH4", "log10 of a ceiling on the calculated channels' forward rate per second at 200, 300 and 400 °C": {"ωB97M-V": [-6.4, -2.3, 0.6], "PBE0-D3(BJ)": [-8.8, -4.2, -1.2], "r²SCAN-D4": [-8.9, -4.2, -1.1], "ωB97M(2)": [-6.9, -2.7, 0.2], "CCSD(T)": [-7.0, -2.7, 0.2]}}}}, "simulated_growth": {"about": "Simulated every 25 °C. Growth is the metal's atoms a nm² in the last cycle, and counts from 0.15. It's unlimited, as in chemical vapour deposition, if it's over 30 or if a dose of the precursor by itself still deposits over a quarter as much after 200 to 1,900 s of it, on the shared steps, which lack any traps or routes that this cycle's add. That deposit may then still be changing, by tenfold or more. What one reactant deposits otherwise is named at about that share, and etching is a net loss of the metal. Such rates assume an endless supply of gas. Self-limited growth needn't be saturated, since the cycle may clear the residues that stop a reactant by itself. A window is where growth is self-limited, the metal's share of the deposit is within 9 at.% of the film's, the precursor doesn't go on depositing with its residues, and no foreign solid is named. One is named only if it's favoured at the end of every dose (in unlimited growth, of the precursor's), among the elements and the incomplete set of compounds, nearly all binary, that were calculated. The face also has to hold over one atom a nm² of each of its foreign elements, even if only in whole ligands, so a solid may be favoured within a window too. Of several, the one that gains most for each of its atoms is named, though another may be more stable. All four functionals put every checked deposition from a halide, a carbonyl or RuO4 too far uphill, by about half of its enthalpy's mean size, so a lack of growth, or etching, may be false even where they agree.", "doubt": "The precursor's carbon has no sink in the model's main runs, so any that stays shuts the face, and limits the growth by assumption. A lack of deposition by the precursor alone, or a window's upper end, is therefore no sign that it's stable. In the other limit, if its carbon can also become graphite with no barrier, which may be too easy, the precursor alone still stops up to 650 °C in rev-vdW-DF2. Other residues, or fragments that don't reach bare C, can still shut the face, so that is no sign of stability either. Near or below the simulated amounts of Si*, DFT's layers rebuild the face or react, so their saturation is unsure, and a real face may go on reacting.", "rev-vdW-DF2": {"outcomes": {"50 to 650 °C": "no growth of MoSi2"}, "°C": [100, 150, 200, 250, 300, 350, 400], "Mo in a cycle": [0, 0, 0, 0, 0, 0.0057, 0.0076], "Si in a cycle": [0, 0, 0, 0.0056, 0.0084, 0.011, 0.015], "Mo from the precursor alone, with no sink for its carbon": [0, 0, 0, 0.005, 0.005, 0.0057, 0.0076], "Mo from the precursor alone, if its residues can form solids, and its carbon graphite, with no barrier": [0, 0, 0, 0.005, 0.005, 0.0057, 0.0076], "C left in broken ligands by its first dose": [0, 0, 0, 0, 0, 0, 0], "at_400_°C_where_the_cycles_give_no_growth": {"left_on_each_nm2": {"Si*": 15}, "most_limiting_step": "Mo(CO)6* → Mo(CO)5* + CO*, in the dose and purge of Mo(CO)6. Its barrier on the bare face is 0.68 eV. Made ten times faster both ways, it raises the growth a few cycles later from 0.0076 to 0.075, the most of 19 tried that pile up no residue. Over the last 20 of 200 more cycles the mean growth is 0.075 with that haste, and 0.0076 without."}}, "r²SCAN+rVV10": {"outcomes": {"50 to 650 °C": "no growth of MoSi2"}, "°C": [100, 150, 200, 250, 300, 350, 400], "Mo in a cycle": [0, 0, 0, 0, 0, 0.0063, 0.0083], "Si in a cycle": [0, 0, 0, 0.0059, 0.0093, 0.013, 0.017], "Mo from the precursor alone, with no sink for its carbon": [0, 0, 0, 0, 0.0079, 0.0063, 0.0083], "Mo from the precursor alone, if its residues can form solids, and its carbon graphite, with no barrier": [0, 0, 0, 0, 0.0079, 0.0063, 0.0083], "C left in broken ligands by its first dose": [0, 0, 0, 0, 0, 0, 0], "at_400_°C_where_the_cycles_give_no_growth": {"left_on_each_nm2": {"Si*": 17, "H*": 0.14}, "most_limiting_step": "Mo(CO)6* → Mo(CO)5* + CO*, in the dose and purge of Mo(CO)6. Its barrier on the bare face is 0.76 eV. Made ten times faster both ways, it raises the growth a few cycles later from 0.0083 to 0.082, the most of 19 tried that pile up no residue. Over the last 20 of 200 more cycles the mean growth is 0.079 with that haste, and 0.0082 without."}}, "optB88-vdW": {"outcomes": {"50 to 125 °C": "no growth of MoSi2", "150 to 200 °C": "no growth of MoSi2, with solid SiC favoured", "225 to 650 °C": "no growth of MoSi2"}, "°C": [100, 150, 200, 250, 300, 350, 400], "Mo in a cycle": [0, 0, 0, 0.012, 0.017, 0.021, 0.025], "Si in a cycle": [0, 0, 0, 0.023, 0.035, 0.043, 0.051], "Mo from the precursor alone, with no sink for its carbon": [0, 0, 0, 0.016, 0.02, 0.021, 0.025], "Mo from the precursor alone, if its residues can form solids, and its carbon graphite, with no barrier": [0, 0, 0, 0.016, 0.02, 0.021, 0.025], "C left in broken ligands by its first dose": [0, 0, 0, 0, 0, 0, 0], "at_400_°C_where_the_cycles_give_no_growth": {"left_on_each_nm2": {"Si*": 15, "H*": 0.098}, "most_limiting_step": "Mo(CO)6* → Mo(CO)5* + CO*, in the dose and purge of Mo(CO)6. Its barrier on the bare face is 0.71 eV. Made ten times faster both ways, it raises the growth a few cycles later from 0.025 to 0.25, the most of 19 tried that pile up no residue. Over the last 20 of 200 more cycles the mean growth is 0.24 with that haste, and 0.025 without."}}, "RPBE": {"outcomes": {"50 to 650 °C": "no growth of MoSi2"}, "°C": [100, 150, 200, 250, 300, 350, 400], "Mo in a cycle": [0, 0, 0, 0, 0, 0, 0], "Si in a cycle": [0, 0, 0, 0, 0, 0, 0], "Mo from the precursor alone, with no sink for its carbon": [0, 0, 0, 0, 0, 0, 0], "Mo from the precursor alone, if its residues can form solids, and its carbon graphite, with no barrier": [0, 0, 0, 0, 0, 0, 0], "C left in broken ligands by its first dose": [0, 0, 0, 0, 0, 0, 0], "at_400_°C_where_the_cycles_give_no_growth": {"left_on_each_nm2": {"Si*": 1.2}}}, "rev-vdW-DF2, if every adsorbate crowds every other": {"50 to 650 °C": "no growth of MoSi2"}}, "one_simulated_cycle": {"about": "Cycle 100 of rev-vdW-DF2's simulation at 400 °C, on each nm². Only the largest amounts are given.", "doses": [{"dose": "Mo(CO)6", "gases_given_off_less_taken_up": {"CO(g)": 0.045, "Mo(CO)6(g)": -0.0076}, "left_after_its_purge": {"Si*": 15}, "change_in_solids": {}}, {"dose": "Si3H8", "gases_given_off_less_taken_up": {"H2(g)": 0.022, "Si3H8(g)": -0.0067}, "left_after_its_purge": {"Si*": 15}, "change_in_solids": {}}], "atoms_still_piling_up_in_each_cycle": {"Si": 0.0051}}, "simulated_window_up_to_400_°C": {"rev-vdW-DF2": "none", "r²SCAN+rVV10": "none", "optB88-vdW": "none", "RPBE": "none", "agreement": "No functional has one.", "rev-vdW-DF2, if every adsorbate crowds every other": "none"}}